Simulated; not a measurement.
{"material": "amorphous B₃₇Al₂₉Ca₂₃Na₁₁ oxide", "family": "silicate glasses and oxynitrides", "design": {"base": "B", "second": "Na", "second_percent": 11, "third": "Al", "third_percent": 29, "fourth": "Ca", "fourth_percent": 23, "nitrogen": 0}, "nominal_atomic_percent": {"Al": 12.75, "B": 16.26, "Ca": 10.11, "Na": 4.84, "O": 56.04}, "method": "One cell of this glass, which learned potentials quenched from the melt and DFT then relaxed. One cell's values scatter about the glass's. Springs kept the hot anions from pairing. So fast a quench leaves more disorder than a real glass has, and the composition may really crystallise or unmix. VASP then calculated the cells in r²SCAN+rVV10 at one k-point, without spin. A cell counts as relaxed if no force is over 0.15 eV/Å. A learned potential proposes how the ions follow a strain or a field, and directions in which it slides are pinned. That can leave one cell's modulus a fifth too high. The moduli are Voigt's averages, an upper bound. Neighbours are counted within 1.32 times the cation's usual distance to its three nearest anions, and their means are over the cations. The mean bond length averages each kind of bond's median. The formation energy is from the elements' crystals and molecules, whose runs had their own cutoff and k-meshes, with no correction. The electrons' responses are plain r²SCAN's. The spectrum is of independent electrons on a finer mesh, with the empty bands raised by HSE06's shift. Tauc's line is fitted where α is 30,000 to 200,000 per cm, and no gap is given where it ends well below the cells' lowest transitions. The index is at 633 nm, from ε∞ in a finite field, with that spectrum's dispersion.", "check_against_measurements": {"summary": "Against measurements on dense films and bulk glasses of oxides and oxynitrides, this method's mean error, and its root-mean-square error in a change, were: density 1% low and 5% (45 cases); Young's modulus 18% low and 21% (29 cases); index 1% high and 3% (34 cases); dielectric constant κ 3% low and 37% (76 cases); Tauc gap 13% low and 23% (31 cases, and 1 with no value). Over amorphous materials of all sorts, they were 1% high and 2% for 50 bond lengths, and 1% high and 13% for 53 coordination numbers. No formation energy or thermal conductivity was compared.", "properties": {"density": {"bar": "met", "least_change_taken_as_resolved": "12%"}, "Young's modulus": {"bar": "missed, with an error in a change of 21% (23% among films), against a bar of 11% and 64% for predicting no change", "least_change_taken_as_resolved": "26%"}, "refractive index": {"bar": "missed, with an error in a change of 4.1% among films, against a bar of 3.5% and 19% for predicting no change", "least_change_taken_as_resolved": "7%"}, "dielectric constant κ": {"bar": "missed, with an error in a change of 37% (45% among films), against a bar of 15% and 90% for predicting no change", "least_change_taken_as_resolved": "57%"}, "Tauc gap": {"bar": "missed, with an error in a change of 23%, against a bar of 9% and 39% for predicting no change", "least_change_taken_as_resolved": "26%"}, "mean bond length": {"bar": "missed, with an error in a change of 2.7% among films, against a bar of 2% and 22% for predicting no change", "least_change_taken_as_resolved": "4%"}, "mean coordination number": {"bar": "missed, with an error in a change of 13% (15% among films), against a bar of 10% and 69% for predicting no change", "least_change_taken_as_resolved": "17%"}}}, "atoms_in_the_cell": {"Al": 13, "B": 16, "Ca": 10, "Na": 5, "O": 56}, "density_g_per_cm3": 2.464, "youngs_modulus_gpa": 60.914, "mean_coordination": 4.159, "mean_bond_length_angstrom": 1.933, "formation_energy_ev_per_atom": -2.93, "static_dielectric_constant": 6.711, "refractive_index": 1.575, "tauc_gap_ev": 5.865, "bulk_modulus_gpa": 51.977, "shear_modulus_gpa": 23.344, "electronic_dielectric_constant": 2.444, "hse06_gap_between_levels_at_gamma_ev": 4.992, "failures": [], "structure_from_the_learned_potential": {"cubic_cell_side_angstrom": 10.945, "positions_angstrom": {"Al": [[9.117, 3.168, 9.056], [3.36, 8.792, 8.671], [4.73, 10.193, 6.12], [0.107, 9.052, 8.539], [1.579, 10.921, 1.994], [4.502, 2.037, 7.244], [10.142, 10.692, 4.38], [3.502, 3.091, 9.523], [9.163, 8.34, 6.092], [10.067, 0.827, 7.379], [3.626, 9.244, 3.635], [3.353, 6.329, 4.415], [2.383, 8.432, 6.252]], "B": [[6.378, 10.297, 0.544], [7.413, 10.348, 6.762], [5.368, 3.055, 3.289], [3.146, 3.603, 4.241], [9.74, 4.012, 4.794], [8.1, 5.668, 5.391], [0.971, 6.682, 1.427], [0.54, 8.912, 0.397], [5.742, 5.579, 5.95], [6.644, 3.842, 7.571], [7.068, 8.492, 10.888], [9.52, 3.808, 0.513], [2.098, 2.563, 0.679], [4.376, 0.248, 9.721], [4.996, 4.044, 0.935], [2.162, 4.959, 0.042]], "Ca": [[10.93, 1.178, 10.37], [8.354, 1.918, 2.063], [4.267, 7.271, 0.813], [1.896, 0.741, 5.088], [7.861, 2.034, 5.26], [0.666, 3.641, 2.905], [7.077, 9.704, 3.369], [0.112, 6.884, 4.277], [7.016, 0.801, 9.162], [3.761, 5.751, 8.03]], "Na": [[1.0, 3.606, 6.628], [7.113, 5.094, 2.65], [4.566, 0.894, 1.76], [9.478, 6.731, 9.633], [7.036, 5.141, 10.513]], "O": [[6.025, 5.058, 7.215], [8.337, 0.357, 7.169], [2.076, 6.886, 5.53], [0.335, 5.896, 2.276], [4.546, 1.435, 8.976], [10.13, 8.958, 4.772], [5.333, 5.318, 1.204], [1.923, 6.25, 0.487], [8.743, 1.75, 9.996], [7.62, 3.908, 8.479], [0.728, 10.262, 0.587], [1.712, 8.619, 7.881], [3.948, 7.422, 9.49], [2.588, 4.719, 9.742], [7.369, 9.804, 10.449], [6.806, 0.133, 1.604], [2.075, 3.931, 0.976], [9.878, 8.162, 7.636], [10.729, 0.613, 5.813], [0.806, 8.073, 1.476], [7.671, 9.245, 6.027], [8.544, 0.306, 3.909], [4.464, 3.122, 4.333], [9.589, 2.94, 4.0], [4.013, 8.793, 6.977], [7.521, 7.319, 10.58], [6.749, 5.833, 5.062], [5.106, 9.854, 4.43], [10.379, 2.852, 1.036], [6.188, 2.656, 7.034], [1.952, 1.711, 1.71], [10.844, 4.742, 4.927], [8.363, 4.104, 1.154], [6.066, 8.832, 0.958], [0.099, 8.396, 10.176], [10.176, 2.538, 7.803], [4.485, 5.938, 5.722], [3.857, 0.77, 6.279], [10.84, 10.774, 8.56], [8.899, 6.732, 5.388], [8.524, 4.373, 5.516], [6.13, 10.649, 7.12], [3.526, 3.404, 7.758], [5.313, 0.097, 10.712], [2.459, 9.527, 4.938], [2.246, 2.123, 10.344], [6.665, 2.833, 3.506], [0.5, 0.133, 3.305], [4.827, 3.565, 10.602], [3.132, 10.216, 2.3], [2.911, 4.83, 3.678], [4.861, 3.103, 1.98], [2.122, 2.874, 4.693], [9.782, 4.364, 10.171], [3.411, 10.32, 9.446], [3.777, 7.54, 3.236]]}}, "structure_relaxed_by_dft": {"cubic_cell_side_angstrom": 10.926, "positions_angstrom": {"Al": [[9.122, 3.181, 9.02], [3.342, 8.771, 8.662], [4.725, 10.154, 6.119], [0.096, 9.041, 8.532], [1.592, 10.904, 2.001], [4.499, 2.032, 7.206], [10.127, 10.667, 4.371], [3.494, 3.079, 9.484], [9.143, 8.319, 6.073], [10.051, 0.833, 7.378], [3.617, 9.22, 3.627], [3.334, 6.312, 4.405], [2.361, 8.412, 6.242]], "B": [[6.362, 10.295, 0.55], [7.402, 10.334, 6.764], [5.376, 3.05, 3.301], [3.145, 3.584, 4.246], [9.736, 3.998, 4.801], [8.079, 5.648, 5.374], [0.96, 6.657, 1.426], [0.532, 8.895, 0.411], [5.725, 5.569, 5.922], [6.64, 3.836, 7.554], [7.058, 8.491, 10.863], [9.509, 3.8, 0.519], [2.107, 2.558, 0.678], [4.357, 0.26, 9.7], [4.98, 4.046, 0.925], [2.162, 4.953, 0.037]], "Ca": [[10.913, 1.167, 10.376], [8.35, 1.913, 2.081], [4.245, 7.284, 0.821], [1.886, 0.737, 5.105], [7.867, 2.025, 5.267], [0.675, 3.62, 2.911], [7.066, 9.697, 3.366], [0.11, 6.876, 4.253], [7.002, 0.825, 9.151], [3.779, 5.746, 8.031]], "Na": [[1.031, 3.656, 6.626], [7.08, 5.076, 2.623], [4.551, 0.917, 1.75], [9.469, 6.732, 9.609], [7.031, 5.14, 10.482]], "O": [[6.021, 5.048, 7.186], [8.323, 0.366, 7.176], [2.054, 6.866, 5.516], [0.318, 5.859, 2.263], [4.527, 1.443, 8.944], [10.113, 8.932, 4.748], [5.304, 5.331, 1.169], [1.918, 6.243, 0.483], [8.758, 1.754, 9.955], [7.607, 3.905, 8.474], [0.728, 10.244, 0.605], [1.696, 8.607, 7.872], [3.93, 7.406, 9.492], [2.58, 4.707, 9.712], [7.356, 9.808, 10.427], [6.794, 0.154, 1.608], [2.089, 3.926, 0.975], [9.846, 8.156, 7.627], [10.709, 0.577, 5.816], [0.791, 8.05, 1.492], [7.662, 9.24, 6.012], [8.53, 0.306, 3.91], [4.464, 3.098, 4.341], [9.591, 2.923, 4.008], [3.996, 8.758, 6.97], [7.513, 7.316, 10.551], [6.728, 5.808, 5.023], [5.099, 9.803, 4.43], [10.373, 2.843, 1.041], [6.186, 2.646, 7.016], [1.98, 1.703, 1.711], [10.83, 4.746, 4.927], [8.347, 4.087, 1.158], [6.052, 8.831, 0.962], [0.089, 8.383, 10.168], [10.16, 2.556, 7.747], [4.466, 5.94, 5.711], [3.858, 0.751, 6.258], [10.826, 10.765, 8.562], [8.873, 6.717, 5.367], [8.507, 4.355, 5.521], [6.114, 10.621, 7.13], [3.521, 3.403, 7.719], [5.296, 0.118, 10.695], [2.451, 9.506, 4.926], [2.238, 2.115, 10.318], [6.674, 2.827, 3.52], [0.503, 0.144, 3.303], [4.811, 3.54, 10.581], [3.143, 10.192, 2.286], [2.92, 4.808, 3.67], [4.873, 3.121, 1.991], [2.114, 2.861, 4.699], [9.774, 4.364, 10.157], [3.401, 10.304, 9.422], [3.737, 7.519, 3.217]]}}, "run_times": ["melt and quench on the learned potential PET-MAD-S 1.6 (with VASP's single points, to correct its pressure), 6 runs (96 to 100 atoms): 6,639 to 7,620 s each on 4 vCPUs (AMD EPYC).", "r²SCAN+rVV10 relaxation in VASP, 6 runs (96 to 100 atoms): 427 to 1,472 s each on 16 vCPUs (AMD EPYC, Intel Xeon).", "r²SCAN response to a field in VASP, 4 runs (100 atoms): 1,043 to 1,818 s each on 16 vCPUs (AMD EPYC, Intel Xeon).", "r²SCAN+rVV10 force constants in VASP, 4 runs (100 atoms): 895 to 1,377 s each on 16 vCPUs (AMD EPYC, Intel Xeon).", "r²SCAN+rVV10 elastic constants in VASP, 6 runs (96 to 100 atoms): 1,303 to 2,467 s each on 16 vCPUs (AMD EPYC, Intel Xeon).", "HSE06 levels in VASP, 4 runs (100 atoms): 169 to 183 s each on 16 vCPUs (AMD EPYC).", "r²SCAN optical spectrum in VASP, 4 runs (100 atoms): 666 to 935 s each on 16 vCPUs (AMD EPYC)."]}